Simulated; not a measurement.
{"material": "TaAl₃ on AlGaN₂(0001)", "family": "contacts to nitride semiconductors", "design": {"semiconductor": "AlGaN2", "face": "(0001)", "contact": "TaAl3"}, "name": "TaAl₃ on AlGaN₂(0001)", "semiconductor": "AlGaN2", "semiconductor_face": "(0001)", "contact": "TaAl3", "contact_structure": "relaxed from COD 4312726", "contact_space_group": "I4/mmm", "spin": "none, so any magnetic order is left out", "terminating_element": null, "segregated_element": null, "method": "Periodic cells of alternating semiconductor and contact, each with two interfaces and its own orientation of the contact, which takes the strain. The learned potential PET-MAD chose each cell's endings and arrangement. Our DFT code then relaxed all but the semiconductor's middle in r²SCAN (PAW, 480 eV). A barrier joins r²SCAN's Fermi level to the bulk's HSE06 band edges through the electrostatic potential in that middle, with spin–orbit coupling in the valence edge. It is the named face's, and the interface energy is the mean of that face's and the opposite one's. The interface energy is against the bulk semiconductor and the strained contact, whose strain energy is the learned potential's, at the chemical potentials given, which are in the middle of any range that is left free, and against the pure element for any added atoms. That with no reservoir has each cell at the potentials that favour it least, of those that the two crystals allow with the difference between the two mixed elements held as given. A relaxation has settled once its forces are under 0.12 eV/Å and the next step promises under 0.03 eV, or once they are under 0.35 eV/Å and two steps have gained under 0.03 eV.", "check_against_measurements": {"summary": "This method failed its comparison with measurements on such contacts. Against published electron barriers of 13 contacts on GaN and AlN, it was 1.16 eV off (root mean square), though studies of n-type and p-type layers differ by more than that among themselves. Within one study, the difference between two contacts was 1.00 eV off, which is worse than the 0.42 eV of predicting none. AlGaN₂, BN, most compounds and interface energies are unchecked. That comparison came before the search was made to favour stoichiometric faces, and a rerun of most of its cases was still worse than predicting none. The calculated gaps of GaN and AlN are 3.15 and 5.61 eV, against a measured 3.43 (Liu et al., MRS Proceedings) and 6.02 (Physical Review B 82, 075208, 2010). So these values are this method's, and aren't known to be a real contact's.", "properties": {}}, "notes": ["with one cell, the barrier is that of the arrangement found, and another search could give a different one", "across this face the ordered alloy is a stack of pure planes, and each face is tried with only three of its four endings, so which parent compound's layer the contact meets, and a surplus of up to a plane, needn't be a preference", "on this polar face the barrier is rough, as the potential's slope in the semiconductor's middle is followed in a straight line to the face", "every interface is clean and at 0 K; the search lets the outer 3 to 4 Å of each crystal mix, which for a reactive metal can take up most or all of the contact, as that may be only 11 Å thick", "the search is short and can miss the lowest arrangement, and the barriers have no image lowering or band bending", "the k-mesh is shifted to leave out the zone's centre, so states at a band's very edge aren't sampled; a negative barrier means that the Fermi level lies in the band, and its size is rough", "VASP supplied the band edges' small steps from the k-mesh to the true extrema, and the spin–orbit shift", "the two mixed elements' chemical potentials differ as the energies of formation of AlN and GaN do, or as nearly as the contact allows", "in choosing the cells, any more or less N than a stoichiometric face has was priced at whichever end of the semiconductor's range of chemical potentials favours it least", "AlGaN₂ is an ordered crystal, which stands for the alloy with equal parts", "the search could add or remove outer atoms, so the element that meets the contact needn't be the one that usually ends this face"], "electron_barrier_eV": 1.58, "hole_barrier_eV": 2.6, "hse06_band_gap_eV": 4.18, "interface_energy_J_per_m2": 1.29, "interface_energy_with_no_reservoir_J_per_m2": 1.29, "values_are": "means over the cells", "cells_without_a_result": 0, "barrier_standard_error_eV": 0.27, "barrier_standard_error_is": "from the 0.27 eV by which such a contact's cells usually scatter", "chemical_potentials_against_the_elements_eV": {"Al": -0.49, "Ga": 0.0, "N": -2.02, "Ta": 0.0}, "cells": [{"contact_face": "(001)", "contact_strains_percent": [0.4, -3.4], "area_angstrom2": 42.8, "formula": "Al51Ga20N45Ta9", "electron_barrier_eV": 1.58, "hole_barrier_eV": 2.6, "interface_energy_J_per_m2": 1.29, "rough_electron_barrier_at_the_opposite_face_eV": 0.78, "k_mesh": [6, 4, 1], "largest_force_eV_per_angstrom": 0.123, "relaxation_settled": true, "thickest_mixed_layer_angstrom": 0.0, "contact_atoms": 40, "contact_atoms_over_3.6_angstrom_from_the_semiconductors": 25, "structure_from_the_learned_potential": {"lattice_angstrom": [[0.0, 5.448, 0.0], [-7.864, -2.724, 0.0], [-0.825, -1.155, 35.87]], "species": ["Al", "Al", "Al", "Ta", "Ta", "Ta", "Al", "Al", "Al", "Al", "Al", "N", "N", "N", "N", "N", "Ga", "Ga", "Ga", "Ga", "Ga", "N", "N", "N", "N", "N", "Al", "Al", "Al", "Al", "Al", "N", "N", "N", "N", "N", "Ga", "Ga", "Ga", "Ga", "Ga", "N", "N", "N", "N", "N", "Al", "Al", "Al", "Al", "Al", "N", "N", "N", "N", "N", "Ga", "Ga", "Ga", "Ga", "Ga", "N", "N", "N", "N", "N", "Al", "Al", "Al", "Al", "Al", "N", "N", "N", "N", "N", "Ga", "Ga", "Ga", "Ga", "Ga", "Al", "Al", "N", "N", "N", "N", "Al", "Al", "Al", "N", "N", "N", "N", "Al", "Al", "Al", "Al", "N", "Al", "N", "Al", "Ta", "Ta", "Al", "Ta", "Al", "Al", "Al", "Al", "Al", "Al", "Al", "Ta", "Ta", "Ta", "Al", "Al", "Al", "Al", "Al", "Al", "Al", "Al", "Al"], "cartesian_positions_angstrom": [[-5.019, -1.425, -14.475], [-2.36, 1.39, -14.455], [-7.56, 1.466, -14.457], [-7.625, -1.248, -14.491], [-4.96, 1.287, -14.482], [-2.356, 4.113, -14.402], [-6.293, -0.019, -12.466], [-0.531, 0.068, -12.4], [-4.199, 2.715, -12.396], [-1.256, 2.753, -12.404], [-3.466, 0.027, -12.405], [-6.293, -0.011, -10.576], [-0.053, -0.004, -10.571], [-4.671, 2.739, -10.564], [-1.544, 2.718, -10.521], [-3.172, 0.007, -10.52], [-6.29, 1.828, -9.936], [-7.847, -0.92, -9.835], [-1.6, 4.528, -9.824], [-4.732, -0.91, -9.83], [-3.119, 1.81, -9.818], [-6.29, 1.82, -7.965], [-7.858, -0.912, -7.906], [-1.578, 4.537, -7.896], [-4.723, -0.908, -7.901], [-3.141, 1.815, -7.892], [-7.856, 2.719, -7.317], [-6.291, 0.011, -7.317], [-4.726, 2.721, -7.316], [-1.568, 2.721, -7.297], [-3.148, -0.002, -7.296], [-6.292, 0.006, -5.44], [-3.147, -0.001, -5.426], [-4.723, 2.723, -5.439], [0.002, -0.001, -5.441], [-1.572, 2.723, -5.427], [-7.861, -0.909, -4.752], [-4.722, -0.908, -4.752], [-6.292, 1.817, -4.749], [-1.571, 4.541, -4.75], [-3.149, 1.818, -4.75], [-7.864, -0.908, -2.798], [-4.718, -0.908, -2.798], [-6.291, 1.816, -2.798], [-1.573, 4.54, -2.798], [-3.145, 1.816, -2.798], [-6.291, 0.0, -2.226], [-3.145, 0.0, -2.226], [-4.718, 2.724, -2.226], [0.0, 0.0, -2.226], [-1.573, 2.724, -2.226], [-6.291, 0.0, -0.334], [-3.145, 0.0, -0.334], [-4.718, 2.724, -0.334], [0.0, 0.0, -0.334], [-1.573, 2.724, -0.334], [-7.864, -0.908, 0.334], [-4.718, -0.908, 0.334], [-6.291, 1.816, 0.334], [-1.573, 4.54, 0.334], [-3.145, 1.816, 0.334], [-7.864, -0.908, 2.3], [-4.718, -0.908, 2.3], [-6.291, 1.816, 2.3], [-1.573, 4.54, 2.3], [-3.145, 1.816, 2.3], [-6.291, 0.0, 2.872], [-3.145, 0.0, 2.872], [-4.718, 2.724, 2.872], [0.0, 0.0, 2.872], [-1.573, 2.724, 2.872], [-6.297, 0.004, 4.777], [-3.148, -0.001, 4.772], [-4.731, 2.724, 4.78], [0.002, 0.003, 4.776], [-1.565, 2.723, 4.78], [-7.856, -0.912, 5.432], [-4.725, -0.903, 5.412], [-6.302, 1.813, 5.434], [-1.57, 4.545, 5.411], [-3.148, 1.82, 5.403], [-6.273, -0.008, 7.994], [-0.024, 5.441, 7.992], [-1.569, 4.549, 7.385], [-4.727, -0.9, 7.389], [-3.147, 1.826, 7.372], [-7.842, -0.919, 7.439], [-3.148, 0.008, 7.915], [-1.568, 2.731, 7.915], [-4.725, 2.731, 7.92], [-6.316, 1.805, 7.444], [-3.15, 0.018, 9.806], [-1.55, 2.727, 9.801], [-4.743, 2.725, 9.81], [-6.284, 1.825, 10.473], [-3.142, 1.845, 10.391], [-1.674, 4.487, 10.494], [-4.628, -0.961, 10.498], [-0.046, -0.018, 10.0], [-7.882, -0.9, 10.477], [-6.254, -0.02, 10.008], [-3.176, 0.321, 12.682], [-5.856, 0.184, 12.82], [-0.502, 0.191, 12.83], [-5.766, 2.906, 12.924], [-3.182, 3.018, 12.963], [-0.594, 2.918, 12.912], [-7.113, -1.157, 14.974], [-4.482, 1.58, 14.969], [-1.874, 4.347, 14.984], [-7.112, 1.564, 14.975], [-4.489, -1.112, 14.986], [-1.877, 1.59, 14.969], [-3.183, 0.236, 17.161], [-0.561, 2.963, 17.144], [-5.803, 2.937, 17.145], [-0.564, 0.239, 17.124], [-5.801, 0.214, 17.123], [-3.182, 2.959, 17.136], [-1.871, 1.63, 19.274], [-7.114, 1.587, 19.262], [-4.491, -1.168, 19.273], [-1.871, 4.35, 19.28], [-7.113, -1.136, 19.244], [-4.494, 1.556, 19.281]]}, "structure_relaxed_in_r2scan": {"lattice_angstrom": [[0.0, 5.448, 0.0], [-7.864, -2.724, 0.0], [-0.818, -1.099, 35.996]], "species": ["Al", "Al", "Al", "Ta", "Ta", "Ta", "Al", "Al", "Al", "Al", "Al", "N", "N", "N", "N", "N", "Ga", "Ga", "Ga", "Ga", "Ga", "N", "N", "N", "N", "N", "Al", "Al", "Al", "Al", "Al", "N", "N", "N", "N", "N", "Ga", "Ga", "Ga", "Ga", "Ga", "N", "N", "N", "N", "N", "Al", "Al", "Al", "Al", "Al", "N", "N", "N", "N", "N", "Ga", "Ga", "Ga", "Ga", "Ga", "N", "N", "N", "N", "N", "Al", "Al", "Al", "Al", "Al", "N", "N", "N", "N", "N", "Ga", "Ga", "Ga", "Ga", "Ga", "Al", "Al", "N", "N", "N", "N", "Al", "Al", "Al", "N", "N", "N", "N", "Al", "Al", "Al", "Al", "N", "Al", "N", "Al", "Ta", "Ta", "Al", "Ta", "Al", "Al", "Al", "Al", "Al", "Al", "Al", "Ta", "Ta", "Ta", "Al", "Al", "Al", "Al", "Al", "Al", "Al", "Al", "Al"], "cartesian_positions_angstrom": [[-4.998, -1.407, -14.486], [-2.358, 1.388, -14.402], [-7.566, 1.451, -14.462], [-7.612, -1.259, -14.474], [-4.962, 1.308, -14.472], [-2.348, 4.114, -14.395], [-6.272, -0.031, -12.458], [-0.524, 0.088, -12.404], [-4.214, 2.715, -12.403], [-1.306, 2.74, -12.38], [-3.424, 0.037, -12.378], [-6.29, -0.01, -10.544], [-0.049, -0.008, -10.55], [-4.666, 2.745, -10.54], [-1.533, 2.723, -10.478], [-3.175, 0.008, -10.474], [-6.285, 1.83, -9.95], [-7.842, -0.922, -9.84], [-1.596, 4.533, -9.827], [-4.731, -0.908, -9.831], [-3.118, 1.816, -9.826], [-6.29, 1.821, -7.946], [-7.857, -0.912, -7.885], [-1.577, 4.541, -7.875], [-4.725, -0.908, -7.878], [-3.141, 1.819, -7.874], [-7.855, 2.72, -7.323], [-6.291, 0.012, -7.323], [-4.726, 2.722, -7.322], [-1.568, 2.723, -7.306], [-3.149, 0.0, -7.304], [-6.291, 0.007, -5.429], [-3.146, -0.0, -5.417], [-4.722, 2.723, -5.427], [0.004, -0.001, -5.428], [-1.571, 2.723, -5.418], [-7.86, -0.908, -4.76], [-4.721, -0.908, -4.76], [-6.291, 1.817, -4.755], [-1.57, 4.541, -4.758], [-3.147, 1.817, -4.758], [-7.864, -0.908, -2.798], [-4.718, -0.908, -2.798], [-6.291, 1.816, -2.798], [-1.573, 4.54, -2.798], [-3.145, 1.816, -2.798], [-6.291, 0.0, -2.226], [-3.145, 0.0, -2.226], [-4.718, 2.724, -2.226], [0.0, 0.0, -2.226], [-1.573, 2.724, -2.226], [-6.291, 0.0, -0.334], [-3.145, 0.0, -0.334], [-4.718, 2.724, -0.334], [0.0, 0.0, -0.334], [-1.573, 2.724, -0.334], [-7.864, -0.908, 0.334], [-4.718, -0.908, 0.334], [-6.291, 1.816, 0.334], [-1.573, 4.54, 0.334], [-3.145, 1.816, 0.334], [-7.864, -0.908, 2.3], [-4.718, -0.908, 2.3], [-6.291, 1.816, 2.3], [-1.573, 4.54, 2.3], [-3.145, 1.816, 2.3], [-6.291, 0.0, 2.872], [-3.145, 0.0, 2.872], [-4.718, 2.724, 2.872], [0.0, 0.0, 2.872], [-1.573, 2.724, 2.872], [-6.293, -0.005, 4.759], [-3.146, -0.005, 4.756], [-4.726, 2.718, 4.762], [-0.0, -0.005, 4.759], [-1.568, 2.718, 4.762], [-7.858, -0.918, 5.435], [-4.721, -0.91, 5.425], [-6.3, 1.806, 5.436], [-1.573, 4.538, 5.426], [-3.147, 1.812, 5.421], [-6.28, -0.021, 7.993], [-0.017, 5.428, 7.995], [-1.576, 4.536, 7.376], [-4.72, -0.912, 7.376], [-3.148, 1.814, 7.368], [-7.85, -0.931, 7.397], [-3.148, 0.0, 7.958], [-1.566, 2.715, 7.944], [-4.731, 2.715, 7.944], [-6.31, 1.793, 7.397], [-3.15, 0.01, 9.835], [-1.54, 2.706, 9.81], [-4.758, 2.704, 9.809], [-6.293, 1.788, 10.492], [-3.148, 1.852, 10.472], [-1.656, 4.478, 10.51], [-4.646, -0.972, 10.507], [-0.035, -0.042, 9.923], [-7.869, -0.933, 10.492], [-6.266, -0.045, 9.92], [-3.167, 0.382, 12.862], [-5.821, 0.238, 12.974], [-0.516, 0.253, 12.984], [-5.771, 2.955, 12.996], [-3.173, 3.095, 13.027], [-0.572, 2.97, 12.997], [-7.106, -1.083, 15.102], [-4.477, 1.647, 15.099], [-1.86, 4.394, 15.103], [-7.1, 1.642, 15.104], [-4.485, -1.059, 15.112], [-1.864, 1.649, 15.102], [-3.174, 0.283, 17.268], [-0.554, 3.014, 17.252], [-5.791, 3.009, 17.252], [-0.551, 0.289, 17.242], [-5.795, 0.284, 17.241], [-3.171, 3.008, 17.236], [-1.867, 1.678, 19.403], [-7.105, 1.648, 19.399], [-4.478, -1.102, 19.401], [-1.859, 4.402, 19.404], [-7.105, -1.072, 19.387], [-4.485, 1.614, 19.401]]}}], "run_times": ["structure search with the learned potential PET-MAD, 2 runs (125 to 146 atoms): 1,205 to 1,272 s each on 16 vCPUs (AMD EPYC).", "r²SCAN relaxation in our DFT code (125 atoms): 258 s on 16 vCPUs (AMD EPYC).", "r²SCAN single point in our DFT code (125 atoms): 531 s on 16 vCPUs (Intel Xeon)."]}